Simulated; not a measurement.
{"formula": "Hf3In3Al2", "space_group": "P-62m", "property": "optical response and colour of a metal", "method": {"name": "r²SCAN", "program": "dft", "known_error": "In our tests on 21 metals, its reflectance near 633 nm missed the measured one by 4 percentage points in the median, but by 19 to 28 in copper, TiN and AuAl₂, and in an earlier test by 38 in VN."}, "notes": ["The spectrum is that of independent particles, without local fields or spin–orbit coupling. The free electrons' damping isn't calculated, but taken as 0.1 eV. The transitions between bands are smeared by 0.1 eV, and their lifetimes, which would smooth peaks and dips, are left out.", "A reflectance is a flat surface's at normal incidence, and the colour is that of its mirror reflection in daylight. They and ε are means over polarisations. The film is free-standing and has that mean ε, and the sunlight is AM1.5G. The sphere is far smaller than the wavelength, and a value for a range is a mean over photon energy. The dip is the lowest clear local minimum from 390 to 750 nm, and its place is only rough.", "The lowest plasmon is taken as the first energy at which ε₁ rises through zero with an ε₂ under 2, or under 5 if that zero is sharp. The strongest peak of energy loss can lie far higher. Over 8 eV ε₁ often grazes zero, so the plasmon can be many eV wide, and another zero could have counted. Its energy hasn't been tested against measurement."], "structure": {"cell": {"a": 7.663, "c": 3.219}, "sites": [["Hf", "3f", 0.3991, 0, 0], ["In", "3g", 0.7587, 0, 0.5], ["Al", "2d", "1/3", "2/3", 0.5]], "relaxed_in": "r²SCAN", "starting_structure": "a calculated one from the Alexandria database"}, "values": {"unscreened_plasma_energy_of_free_electrons_eV": 3.33, "least_unscreened_plasma_energy_over_polarisations_eV": 2.08, "polarisation_of_plasmon_and_onset": "along c", "lowest_plasmon_eV": 14.74, "interband_onset_eV": null, "reflectance_percent": {"450 nm": 53, "550 nm": 51, "633 nm": 52, "650 nm": 52}, "permittivity_at_633_nm": {"ε1": 6.2, "ε2": 22}, "dip_in_reflectance": {"wavelength_nm": 390, "reflectance_percent": 49}, "interband_ε2": {"0.5 eV": 38, "0.75 eV": 27, "1 eV": 36, "1.25 eV": 35, "1.5 eV": 26, "2 eV": 21, "3 eV": 17, "5 eV": 10}, "colour_CIELAB": {"L*": 77, "a*": 0, "b*": -1, "C*": 1}, "sunlight_absorbed_by_an_opaque_piece_percent": 44, "daylight_through_a_10_nm_film_percent": 20, "width_of_hyperbolic_range_eV": 0.0, "absorption_of_a_small_sphere_in_water_um2_per_um3": {"400 to 700 nm": 12, "700 to 1350 nm": 4.2}, "mean_interband_ε2_from_800_to_2500_nm": 32}, "ground_state": {"method": "r²SCAN", "program": "dft", "energy_above_hull_meV_per_atom": 90, "magnetic_order": "none"}, "notes_on_the_results": {"notes": ["The free electrons' plasma energy is 3.33 eV (2.1 across c and 5.0 along c). The plasmon is given for light polarised along c, where the crystal conducts best. That polarisation's ε₁ first rises through zero at 0.76 eV, but with an ε₂ of 33 that is too damped to count as a plasmon. The lowest zero that is sharp, or has little loss, is the plasmon at 14.74 eV.", "Up to 8 eV, the mean ε₂ of the transitions between bands has a local peak of 36 at 1.1 eV. For light polarised along c, the ε₂ of the transitions between bands is already over 1 at 0.3 eV, the lowest energy that is looked at, so no onset is given. A clear window, in which it stays under 1 just above the plasmon, is looked for only where the plasmon lies under 5 eV.", "At 633 nm, by axis, ε is 9.5 + 24i across c and −0.52 + 18i along c.", "The absorption of a small sphere of it in water has no strong, clear peak between 0.5 and 5 eV, but rises to 50 μm² per μm³ by 5 eV. The sphere's plasmon needs ε₁ near −3.5 and a small ε₂.", "From 1.03 eV to 1.98 eV, ε₁ is negative for one polarisation and positive for another, and that is the widest of several such stretches. But to count as hyperbolic it has to be larger in size than ε₂ in both, and no such range is 0.05 eV wide. Within that stretch it comes nearest at 1.48 eV, where ε is 9.4 + 27i across c and −7.4 + 27i along c.", "The remaining notes are on the crystal's structure and ground state.", "Spin–orbit coupling takes the ground state's density of states at the Fermi level from 0.45 to 0.34 per eV per atom."]}, "run_times": {"this_property": ["r²SCAN single point with independent-particle optics (8 atoms, 504 k-points, 127 bands, k·p interpolation between the k-points): 3.7 min on 4 vCPUs (Intel Xeon)."]}}